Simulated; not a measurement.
{"formula": "FeCo3Ga2", "space_group": "P-3m1", "property": "plasma frequency and Fermi velocity", "method": {"name": "r²SCAN", "program": "The DFT code and BoltzTraP2 26.3.1", "known_error": "In our tests on 28 metals, its plasma frequencies missed the measured ones by 13% in the median and were mostly too high, most of all in the magnets Fe and FeSn, at 1.7 and 2.6 times the measured."}, "notes": ["BoltzTraP2 interpolated the bands from 231 irreducible k-points. The sums over the Fermi surface are at 300 K, without spin–orbit coupling. The plasma frequency is Drude's, unscreened. All electrons are taken to have one mean free path λ, which isn't calculated. Correlations that make electrons heavier are left out.", "These are the figures of the magnetic order that is given, and can change much with that order.", "The remaining notes are on the crystal's structure and ground state.", "r²SCAN puts the magnetic metals Cr, Fe and Co too low in energy beside many of their compounds, so one that has been made can seem unstable, most of all where that element is among its competing phases.", "r²SCAN can give a metal moments that are too large, or that the real one lacks, and can choose the wrong order."], "caution": "The crystal's structure or ground state is in some doubt; see the notes after the results.", "structure": {"cell": {"a": 4.02, "c": 9.912}, "sites": [["Fe", "2d", "1/3", "2/3", 0.1647], ["Co", "2c", 0, 0, 0.2497], ["Co", "2d", "1/3", "2/3", 0.4172], ["Co", "2d", "1/3", "2/3", 0.9169], ["Ga", "1a", 0, 0, 0], ["Ga", "1b", 0, 0, 0.5], ["Ga", "2d", "1/3", "2/3", 0.6724]], "relaxed_in": "r²SCAN", "starting_structure": "a guess, made by putting other elements into another crystal's structure, and relaxing or resizing it with learned potentials"}, "values": {"plasma_frequency_eV": 3.63, "rms_fermi_velocity_1e5_m_per_s": 4.95, "resistivity_times_mean_free_path_1e-16_ohm_m2": 19.4, "lowest_plasma_frequency_eV": 0.31, "highest_plasma_frequency_eV": 4.44, "resistivity_times_mean_free_path_along_best_axis_1e-16_ohm_m2": 13.0, "resistivity_times_mean_free_path_along_worst_axis_1e-16_ohm_m2": null}, "ground_state": {"method": "r²SCAN", "program": "dft", "energy_above_hull_meV_per_atom": 8, "magnetic_order": "antiferromagnetic"}, "notes_on_the_results": {"notes": ["The plasma frequency is 4.44 eV in the ab plane and 0.31 along c, with a root mean square of 3.63.", "The resistivity times λ is 13.0 × 10⁻¹⁶ Ω m² in the ab plane and 1200 along c, with a harmonic mean of 19.4. A product of over 999 isn't given as a value, since it is only rough, and the k-mesh's noise can make it far too low.", "The remaining notes are on the crystal's structure and ground state.", "Learned potentials relaxed some other structures of this formula and put them higher, and DFT didn't calculate them, so one may still be lower."]}, "run_times": {"this_property": ["r²SCAN single point with band energies, 7 runs (24 atoms, 288 k-points, spin-polarised): from 26 s (bands at 38 k-points) to 84 s (bands at 231 k-points) on 16 vCPUs, summing to 6.2 min.", "BoltzTraP2, band interpolation and Boltzmann transport, 3 runs (24 atoms, 26 bands): from 6 s (38 irreducible k-points) to 8 s (231 irreducible k-points) on 4 vCPUs (AMD EPYC), summing to 22 s.", "Together these used 1.7 vCPU-hours."]}}